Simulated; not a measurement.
{"material": "amorphous Si₉₀Ti₁₀ oxide", "family": "silicate, aluminate and oxynitride glasses", "design": {"Al": 0, "Mg": 0, "Sr": 0, "La": 0, "Y": 0, "Sc": 0, "Ta": 0, "Ti": 10, "nitrogen": 0}, "nominal_atomic_percent": {"Si": 30.0, "Ti": 3.33, "O": 66.67}, "method": "A learned potential (a NEP fitted to r²SCAN) cooled 16 melts of about 400 atoms from 4060 K at 7 K/ps in LAMMPS. Anions were kept from pairing in the melts, and any percentage of N in the name is of the anions. The densities and neighbours are the potential's, at 300 K, over the 16 that stayed amorphous. The mean coordination counts the anions around a cation, which lie within 2.1 Å of Si and 2.55 Å of Ti. The neighbours are counted in the same way. The rest are means over small cells, which the potential quenched faster. r²SCAN in the DFT code relaxed the atoms without spin, in a cell whose volume the potential had set, and HSE06 was run on the result. A gap lies between a cell's highest filled and lowest empty levels at Γ, so tail and defect states count. The formation energy is from the elements' crystals and O₂ and N₂ molecules, with no correction. The quench is many orders of magnitude faster than any real melt's, and the glass has no hydrogen or pores, so a deposited film may be denser or lighter. This composition may crystallise or unmix when it is really melted.", "check_against_measurements": {"summary": "This method's density was compared with 56 measurements on bulk silicate, aluminate and oxynitride glasses, of which 23 were new after the potential's last refit. It was 4% low on average and 11% low at worst, in the only glass with Ta, and a change between two glasses was off by 3.7% (root mean square). Only one glass had Ti, and every one with nitrogen also had Mg, Sr, Sc, Y or La. The number density is the same quantity over the known mean mass, so it has the same errors. No deposited film was compared, and nor was any gap, formation energy or coordination number.", "properties": {"density": {"bar": "met", "least_change_taken_as_resolved": "8%"}, "number density": {"bar": "met", "least_change_taken_as_resolved": "8%"}}}, "density_g_per_cm3": {"mean": 2.229, "standard_error": 0.009}, "atoms_per_nm3": {"mean": 64.882, "standard_error": 0.265}, "mean_coordination": {"mean": 4.015, "standard_error": 0.003}, "formation_energy_ev_per_atom": {"mean": -2.937, "standard_error": 0.008}, "r2scan_gap_ev": {"mean": 4.189, "standard_error": 0.214}, "hse06_gap_ev": {"mean": 5.552, "standard_error": 0.227}, "each_glass_density_g_per_cm3": [2.264, 2.25, 2.25, 2.184, 2.245, 2.216, 2.18, 2.23, 2.205, 2.216, 2.265, 2.272, 2.203, 2.226, 2.165, 2.289], "neighbours": {"Si": {"O": {"number": 4.001, "distance_angstrom": 1.625}}, "Ti": {"O": {"number": 4.15, "distance_angstrom": 1.847}}}, "small_cells": {"asked": 6, "relaxed": 6, "with_hse06": 6, "whose_relaxation_ended_early": 0, "with_crystalline_order": 0}, "run_times": ["a learned potential's quench at 7 K/ps in LAMMPS, 4 melts to a run, 4 runs (399 atoms): 2,627 to 3,083 s each on 4 vCPUs (Intel Xeon).", "a learned potential's quench of 6 small cells in LAMMPS (81 atoms): 239 s on 4 vCPUs (AMD EPYC).", "r²SCAN relaxation, 6 runs (78 to 81 atoms): 16 to 62 s each on 16 vCPUs (AMD EPYC, Intel Xeon).", "r²SCAN single point, 6 runs (78 to 81 atoms): 6 to 16 s each on 16 vCPUs (AMD EPYC, Intel Xeon).", "HSE06 single point, 6 runs (78 to 81 atoms): 13 to 71 s each on 16 vCPUs (AMD EPYC, Intel Xeon)."]}